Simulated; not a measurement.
{"formula": "HfRh5Ga4", "space_group": "P4/mmm", "property": "electric field gradients and quadrupole couplings", "method": {"name": "r²SCAN", "program": "dft", "known_error": "In our tests on 74 crystals, 83 quadrupole couplings of various elements lay typically 10% from the measured ones, and within 25% four times in five, though small ones can be far off."}, "notes": ["The gradients are for atoms at rest. Vzz is the tensor's principal value of largest size. A coupling is the size of eQVzz/h, for the isotope's tabulated quadrupole moment Q (Stone, IAEA, INDC(NDS)-0833, 2021). A site's number counts its element's sites in the structure's order.", "Spin–orbit coupling is left out, which can move the gradients at and beside Hf. In our tests it moved some heavy elements' by next to nothing, and Bi's in Bi₂Se₃ by over half."], "caution": "Some of these results are doubtful; see the notes after them.", "structure": {"cell": {"a": 2.987, "c": 15.937}, "sites": [["Hf", "1a", 0, 0, 0], ["Rh", "1d", 0.5, 0.5, 0.5], ["Rh", "2h", 0.5, 0.5, 0.1192], ["Rh", "2h", 0.5, 0.5, 0.3116], ["Ga", "2g", 0, 0, 0.2123], ["Ga", "2g", 0, 0, 0.4047]], "relaxed_in": "r²SCAN", "starting_structure": "a calculated one from the Alexandria database"}, "values": {"sites": {"Hf": {"Vzz_1e21_V_per_m2": -11.0, "asymmetry": 0.0, "isotope": "177Hf", "quadrupole_coupling_size_MHz": 898, "highest_NQR_line_MHz": 192}, "Rh1": {"Vzz_1e21_V_per_m2": null}, "Rh2": {"Vzz_1e21_V_per_m2": -1.89, "asymmetry": 0.0}, "Rh3": {"Vzz_1e21_V_per_m2": -0.97, "asymmetry": 0.0}, "Ga1": {"Vzz_1e21_V_per_m2": -1.64, "asymmetry": 0.0, "Vzz_axis": "along c", "isotope": "69Ga", "quadrupole_coupling_size_MHz": 6.79, "highest_NQR_line_MHz": 3.39}, "Ga2": {"Vzz_1e21_V_per_m2": -0.06, "asymmetry": 0.0, "Vzz_axis": "along c", "isotope": "69Ga", "quadrupole_coupling_size_MHz": 0.233, "highest_NQR_line_MHz": 0.116}}}, "ground_state": {"method": "r²SCAN", "program": "dft", "energy_above_hull_meV_per_atom": 51, "magnetic_order": "none"}, "notes_on_the_results": {"notes": ["In 10²¹ V/m², Vzz comes out as under 0.005 in size at Rh1. That isn't given as a value, since it changes much with the k-points.", "At Ga2, a coarser mesh of k-points changes the gradient by 40%.", "By Löwdin's projections, Ga1's p orbital along the axis of Vzz holds 0.80 electrons, and the two across it 0.72 each on average; Ga2's p orbital along the axis of Vzz holds 0.72 electrons, and the two across it 0.72 each on average. These counts move charge from anions to cations, so they compare only between sites with like neighbours, and to about 0.03 electron. In our tests an imbalance of under 0.2 electron followed the gradient poorly.", "At Hf, Rh2 and Rh3, a coarser mesh of k-points may change the gradient by up to a quarter, or by 0.04 × 10²¹ V/m² where it is small."]}, "run_times": {"this_property": ["r²SCAN single point with electric field gradients (10 atoms, 2,888 k-points): 16 s on 16 vCPUs (AMD EPYC).", "r²SCAN single point with electric field gradients (10 atoms, 1,350 k-points): 54 s on 4 vCPUs (AMD EPYC).", "r²SCAN single point (10 atoms, 676 k-points): 26 s on 4 vCPUs (AMD EPYC).", "Together these used 9.6 vCPU-minutes."]}}